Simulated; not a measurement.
{"formula": "Te4O9", "space_group": "R-3", "property": "band gap", "method": {"name": "HSE06, without phonons or spin–orbit coupling, but for the values that name the coupling", "program": "dft", "known_error": "In our tests on 150 semiconductors to which it gave 1 to 4 eV, HSE06 missed the measured gap by 0.3 eV on average, and was up to about 1 eV too narrow in ionic ones."}, "notes": ["The change that spin–orbit coupling makes to the gap is from HSE06 made self-consistent with it.", "Coordinates of k are in the reciprocal axes of the conventional cell."], "values": {"band_gap_eV": 3.57, "gap_type": "indirect", "valence_top_at": "zone-boundary point k = (0, 0.5, 1)", "conduction_bottom_at": "zone-boundary point k = (0, 0, 1.5)", "least_direct_gap_eV": 3.77, "least_direct_gap_at": "zone-boundary point k = (0, 0, 1.5)", "band_gap_with_spin_orbit_eV": 3.56, "least_direct_gap_with_spin_orbit_eV": 3.73}, "structure": {"cell": {"a": 9.327, "c": 14.463}, "sites": [["Te", "6c", 0, 0, 0.1817], ["Te", "18f", 0.0214, 0.2847, 0.5808], ["O", "18f", 0.0187, 0.1736, 0.2593], ["O", "18f", 0.0303, 0.7713, 0.5461], ["O", "18f", 0.0328, 0.1795, 0.9004]], "relaxed_in": "r²SCAN+rVV10", "starting_structure": "a measured one from the Crystallography Open Database"}, "ground_state": {"method": "r²SCAN+rVV10", "program": "dft", "energy_above_hull_meV_per_atom": 0, "band_gap_eV": 2.81, "band_gap_with_spin_orbit_eV": 2.8, "magnetic_order": "none"}, "run_times": {"this_property": ["HSE06 single point with band energies, 2 runs (26 atoms): 90 s (32 k-points, bands at 1 k-point) and 98 s (3×3×3 k-mesh, bands at 2 k-points) on 16 vCPUs.", "HSE06+SOC single point with band energies (26 atoms, 3×3×3 k-mesh, bands at 2 k-points): 14 min on 16 vCPUs (AMD EPYC).", "Together these used 4.7 vCPU-hours."]}}